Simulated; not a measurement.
{"series": "dissociative adsorption, as the reaction changes (crystal: GaAs; face: (110); cover of the other sites: none; strain: strained by −3.0% in its plane; at two bonded surface atoms (bare Ga and bare As))", "what_changes": "the reaction", "about": "These values are gathered from the members' own records, and the series may have further members that aren't given here. A pair of members is compared in the methods that have both. The methods disagree on it if two put it in opposite orders, each by more than any stated margin, and it's otherwise too close to tell if one is within that margin. Signs are counted likewise. A percentage is null where the mean size is within the margin. Agreement between methods doesn't show that they're right.", "quantities": [{"quantity": "the barrier from the lowest earlier minimum on the surface to the saddle, in eV", "methods_and_checks": ["Plane-wave PAW DFT on slabs in the DFT code, with no zero-point terms. A learned potential proposed the structures, r²SCAN+rVV10 converged them, and any other method is a single point on those. This sort of step missed our check against measurements. Against 3 measured activation energies of hydrides' and HCl's sticking on Si(001) and Ge(001), with zero-point terms added and the lowest of our mechanisms for each, r²SCAN+rVV10 was off by 0.33 eV on average (98% of their mean size), and too low in each. On the same structures the error was 0.26 eV (77%) in HSE06-D3(BJ), 0.21 eV (62%) in rev-vdW-DF2, 0.19 eV (57%) in RPBE. An apparent activation energy of sticking is only a rough measure of the saddle's energy from the gas. RPBE has no dispersion term, so can put a state that dispersion binds, as it does a large adsorbed molecule, far too high. The methods' agreement is therefore also counted without it."], "members": [{"member": "AsH₃(g) → AsH₂* + H*", "r²SCAN+rVV10": 1.2, "HSE06-D3(BJ)": 1.27, "rev-vdW-DF2": 1.08, "RPBE": 1.11, "ωB97M-V": 1.5}, {"member": "Ga(CH₃)₃(g) → Ga(CH₃)₂* + CH₃*", "note": "A path with no barrier was found."}, {"member": "PH₃(g) → PH₂* + H*", "r²SCAN+rVV10": 1.47, "HSE06-D3(BJ)": 1.53, "rev-vdW-DF2": 1.43, "RPBE": 1.43, "ωB97M-V": 1.79}], "agreement": {"margin": 0.03, "all methods but RPBE": {"on_each_member's_sign": {"agree": 2, "disagree": 0}, "on_each_pair's_order": {"agree": 1, "disagree": 0}}, "all methods": {"on_each_member's_sign": {"agree": 2, "disagree": 0}, "on_each_pair's_order": {"agree": 1, "disagree": 0}}, "HSE06-D3(BJ) against r²SCAN+rVV10": {"on_each_member's_sign": {"agree": 2, "disagree": 0}, "on_each_pair's_order": {"agree": 1, "disagree": 0}, "mean_difference": 0.065, "mean_absolute_difference_as_percent_of_the_mean_size": 4.9, "mean_absolute_difference_in_changes_between_members_as_percent_of_their_mean_size": 3.7}, "rev-vdW-DF2 against r²SCAN+rVV10": {"on_each_member's_sign": {"agree": 2, "disagree": 0}, "on_each_pair's_order": {"agree": 1, "disagree": 0}, "mean_difference": -0.08, "mean_absolute_difference_as_percent_of_the_mean_size": 6.0, "mean_absolute_difference_in_changes_between_members_as_percent_of_their_mean_size": 29.6}, "ωB97M-V against r²SCAN+rVV10": {"on_each_member's_sign": {"agree": 2, "disagree": 0}, "on_each_pair's_order": {"agree": 1, "disagree": 0}, "mean_difference": 0.31, "mean_absolute_difference_as_percent_of_the_mean_size": 23.2, "mean_absolute_difference_in_changes_between_members_as_percent_of_their_mean_size": 7.4}, "RPBE against r²SCAN+rVV10": {"on_each_member's_sign": {"agree": 2, "disagree": 0}, "on_each_pair's_order": {"agree": 1, "disagree": 0}, "mean_difference": -0.065, "mean_absolute_difference_as_percent_of_the_mean_size": 4.9, "mean_absolute_difference_in_changes_between_members_as_percent_of_their_mean_size": 18.5}}}, {"quantity": "the largest rise on the whole way from the reactants to the products, any desorption included, in eV", "methods_and_checks": ["Plane-wave PAW DFT on slabs in the DFT code, with no zero-point terms. A learned potential proposed the structures, r²SCAN+rVV10 converged them, and any other method is a single point on those. This sort of step missed our check against measurements. Against 3 measured activation energies of hydrides' and HCl's sticking on Si(001) and Ge(001), with zero-point terms added and the lowest of our mechanisms for each, r²SCAN+rVV10 was off by 0.33 eV on average (98% of their mean size), and too low in each. On the same structures the error was 0.26 eV (77%) in HSE06-D3(BJ), 0.21 eV (62%) in rev-vdW-DF2, 0.19 eV (57%) in RPBE. An apparent activation energy of sticking is only a rough measure of the saddle's energy from the gas. RPBE has no dispersion term, so can put a state that dispersion binds, as it does a large adsorbed molecule, far too high. The methods' agreement is therefore also counted without it."], "members": [{"member": "AsH₃(g) → AsH₂* + H*", "r²SCAN+rVV10": 1.2, "HSE06-D3(BJ)": 1.27, "rev-vdW-DF2": 1.08, "RPBE": 1.11, "ωB97M-V": 1.5}, {"member": "Ga(CH₃)₃(g) → Ga(CH₃)₂* + CH₃*", "note": "A path with no barrier was found. The rise from the adsorbed complex is unknown."}, {"member": "PH₃(g) → PH₂* + H*", "r²SCAN+rVV10": 1.47, "HSE06-D3(BJ)": 1.53, "rev-vdW-DF2": 1.43, "RPBE": 1.43, "ωB97M-V": 1.79}], "agreement": {"margin": 0.03, "all methods but RPBE": {"on_each_member's_sign": {"agree": 2, "disagree": 0}, "on_each_pair's_order": {"agree": 1, "disagree": 0}}, "all methods": {"on_each_member's_sign": {"agree": 2, "disagree": 0}, "on_each_pair's_order": {"agree": 1, "disagree": 0}}, "HSE06-D3(BJ) against r²SCAN+rVV10": {"on_each_member's_sign": {"agree": 2, "disagree": 0}, "on_each_pair's_order": {"agree": 1, "disagree": 0}, "mean_difference": 0.065, "mean_absolute_difference_as_percent_of_the_mean_size": 4.9, "mean_absolute_difference_in_changes_between_members_as_percent_of_their_mean_size": 3.7}, "rev-vdW-DF2 against r²SCAN+rVV10": {"on_each_member's_sign": {"agree": 2, "disagree": 0}, "on_each_pair's_order": {"agree": 1, "disagree": 0}, "mean_difference": -0.08, "mean_absolute_difference_as_percent_of_the_mean_size": 6.0, "mean_absolute_difference_in_changes_between_members_as_percent_of_their_mean_size": 29.6}, "ωB97M-V against r²SCAN+rVV10": {"on_each_member's_sign": {"agree": 2, "disagree": 0}, "on_each_pair's_order": {"agree": 1, "disagree": 0}, "mean_difference": 0.31, "mean_absolute_difference_as_percent_of_the_mean_size": 23.2, "mean_absolute_difference_in_changes_between_members_as_percent_of_their_mean_size": 7.4}, "RPBE against r²SCAN+rVV10": {"on_each_member's_sign": {"agree": 2, "disagree": 0}, "on_each_pair's_order": {"agree": 1, "disagree": 0}, "mean_difference": -0.065, "mean_absolute_difference_as_percent_of_the_mean_size": 4.9, "mean_absolute_difference_in_changes_between_members_as_percent_of_their_mean_size": 18.5}}}, {"quantity": "the saddle's energy from the gas, in eV", "methods_and_checks": ["Plane-wave PAW DFT on slabs in the DFT code, with no zero-point terms. A learned potential proposed the structures, r²SCAN+rVV10 converged them, and any other method is a single point on those. This sort of step missed our check against measurements. Against 3 measured activation energies of hydrides' and HCl's sticking on Si(001) and Ge(001), with zero-point terms added and the lowest of our mechanisms for each, r²SCAN+rVV10 was off by 0.33 eV on average (98% of their mean size), and too low in each. On the same structures the error was 0.26 eV (77%) in HSE06-D3(BJ), 0.21 eV (62%) in rev-vdW-DF2, 0.19 eV (57%) in RPBE. An apparent activation energy of sticking is only a rough measure of the saddle's energy from the gas. RPBE has no dispersion term, so can put a state that dispersion binds, as it does a large adsorbed molecule, far too high. The methods' agreement is therefore also counted without it."], "members": [{"member": "AsH₃(g) → AsH₂* + H*", "r²SCAN+rVV10": 0.56, "HSE06-D3(BJ)": 0.44, "rev-vdW-DF2": 0.6, "RPBE": 1.1, "ωB97M-V": 0.85}, {"member": "Ga(CH₃)₃(g) → Ga(CH₃)₂* + CH₃*", "note": "A path with no barrier was found."}, {"member": "PH₃(g) → PH₂* + H*", "r²SCAN+rVV10": 0.67, "HSE06-D3(BJ)": 0.59, "rev-vdW-DF2": 0.79, "RPBE": 1.28, "ωB97M-V": 1.03}], "agreement": {"margin": 0.03, "all methods but RPBE": {"on_each_member's_sign": {"agree": 2, "disagree": 0}, "on_each_pair's_order": {"agree": 1, "disagree": 0}}, "all methods": {"on_each_member's_sign": {"agree": 2, "disagree": 0}, "on_each_pair's_order": {"agree": 1, "disagree": 0}}, "HSE06-D3(BJ) against r²SCAN+rVV10": {"on_each_member's_sign": {"agree": 2, "disagree": 0}, "on_each_pair's_order": {"agree": 1, "disagree": 0}, "mean_difference": -0.1, "mean_absolute_difference_as_percent_of_the_mean_size": 16.3, "mean_absolute_difference_in_changes_between_members_as_percent_of_their_mean_size": 36.4}, "rev-vdW-DF2 against r²SCAN+rVV10": {"on_each_member's_sign": {"agree": 2, "disagree": 0}, "on_each_pair's_order": {"agree": 1, "disagree": 0}, "mean_difference": 0.08, "mean_absolute_difference_as_percent_of_the_mean_size": 13.0, "mean_absolute_difference_in_changes_between_members_as_percent_of_their_mean_size": 72.7}, "ωB97M-V against r²SCAN+rVV10": {"on_each_member's_sign": {"agree": 2, "disagree": 0}, "on_each_pair's_order": {"agree": 1, "disagree": 0}, "mean_difference": 0.325, "mean_absolute_difference_as_percent_of_the_mean_size": 52.8, "mean_absolute_difference_in_changes_between_members_as_percent_of_their_mean_size": 63.6}, "RPBE against r²SCAN+rVV10": {"on_each_member's_sign": {"agree": 2, "disagree": 0}, "on_each_pair's_order": {"agree": 1, "disagree": 0}, "mean_difference": 0.575, "mean_absolute_difference_as_percent_of_the_mean_size": 93.5, "mean_absolute_difference_in_changes_between_members_as_percent_of_their_mean_size": 63.6}}}, {"quantity": "the adsorption energy, in eV", "methods_and_checks": ["Plane-wave PAW DFT on slabs in the DFT code, with no zero-point terms. A learned potential proposed the structures, r²SCAN+rVV10 converged them, and any other method is a single point on those. This sort of step missed our check against measurements. Against 3 measured activation energies of hydrides' and HCl's sticking on Si(001) and Ge(001), with zero-point terms added and the lowest of our mechanisms for each, r²SCAN+rVV10 was off by 0.33 eV on average (98% of their mean size), and too low in each. On the same structures the error was 0.26 eV (77%) in HSE06-D3(BJ), 0.21 eV (62%) in rev-vdW-DF2, 0.19 eV (57%) in RPBE. An apparent activation energy of sticking is only a rough measure of the saddle's energy from the gas. RPBE has no dispersion term, so can put a state that dispersion binds, as it does a large adsorbed molecule, far too high. The methods' agreement is therefore also counted without it."], "members": [{"member": "AsH₃(g) → AsH₂* + H*", "r²SCAN+rVV10": -0.64, "HSE06-D3(BJ)": -0.82, "rev-vdW-DF2": -0.49, "RPBE": -0.01, "ωB97M-V": -0.65}, {"member": "Ga(CH₃)₃(g) → Ga(CH₃)₂* + CH₃*", "r²SCAN+rVV10": -0.95, "HSE06-D3(BJ)": -1.11, "rev-vdW-DF2": -0.7, "RPBE": 0.32, "ωB97M-V": -0.94}, {"member": "PH₃(g) → PH₂* + H*", "r²SCAN+rVV10": -0.8, "HSE06-D3(BJ)": -0.94, "rev-vdW-DF2": -0.63, "RPBE": -0.15, "ωB97M-V": -0.76}], "agreement": {"margin": 0.03, "all methods but RPBE": {"on_each_member's_sign": {"agree": 3, "disagree": 0}, "on_each_pair's_order": {"agree": 3, "disagree": 0}}, "all methods": {"on_each_member's_sign": {"agree": 1, "disagree": 1, "too_close_to_tell": 1}, "on_each_pair's_order": {"agree": 1, "disagree": 2}}, "HSE06-D3(BJ) against r²SCAN+rVV10": {"on_each_member's_sign": {"agree": 3, "disagree": 0}, "on_each_pair's_order": {"agree": 3, "disagree": 0}, "mean_difference": -0.16, "mean_absolute_difference_as_percent_of_the_mean_size": 20.1, "mean_absolute_difference_in_changes_between_members_as_percent_of_their_mean_size": 12.9}, "rev-vdW-DF2 against r²SCAN+rVV10": {"on_each_member's_sign": {"agree": 3, "disagree": 0}, "on_each_pair's_order": {"agree": 3, "disagree": 0}, "mean_difference": 0.19, "mean_absolute_difference_as_percent_of_the_mean_size": 23.8, "mean_absolute_difference_in_changes_between_members_as_percent_of_their_mean_size": 32.3}, "ωB97M-V against r²SCAN+rVV10": {"on_each_member's_sign": {"agree": 3, "disagree": 0}, "on_each_pair's_order": {"agree": 3, "disagree": 0}, "mean_difference": 0.0133, "mean_absolute_difference_as_percent_of_the_mean_size": 2.5, "mean_absolute_difference_in_changes_between_members_as_percent_of_their_mean_size": 16.1}, "RPBE against r²SCAN+rVV10": {"on_each_member's_sign": {"agree": 1, "disagree": 1, "too_close_to_tell": 1}, "on_each_pair's_order": {"agree": 1, "disagree": 2}, "mean_difference": 0.85, "mean_absolute_difference_as_percent_of_the_mean_size": 106.7, "mean_absolute_difference_in_changes_between_members_as_percent_of_their_mean_size": 206.5}}}, {"quantity": "the reaction energy, in eV", "methods_and_checks": ["Plane-wave PAW DFT on slabs in the DFT code, with no zero-point terms. A learned potential proposed the structures, r²SCAN+rVV10 converged them, and any other method is a single point on those. This sort of step missed our check against measurements. Against 3 measured activation energies of hydrides' and HCl's sticking on Si(001) and Ge(001), with zero-point terms added and the lowest of our mechanisms for each, r²SCAN+rVV10 was off by 0.33 eV on average (98% of their mean size), and too low in each. On the same structures the error was 0.26 eV (77%) in HSE06-D3(BJ), 0.21 eV (62%) in rev-vdW-DF2, 0.19 eV (57%) in RPBE. An apparent activation energy of sticking is only a rough measure of the saddle's energy from the gas. RPBE has no dispersion term, so can put a state that dispersion binds, as it does a large adsorbed molecule, far too high. The methods' agreement is therefore also counted without it."], "members": [{"member": "AsH₃(g) → AsH₂* + H*", "r²SCAN+rVV10": -0.69, "HSE06-D3(BJ)": -0.88, "rev-vdW-DF2": -0.54, "RPBE": -0.06, "ωB97M-V": -0.71}, {"member": "Ga(CH₃)₃(g) → Ga(CH₃)₂* + CH₃*", "r²SCAN+rVV10": -1.33, "HSE06-D3(BJ)": -1.56, "rev-vdW-DF2": -1.06, "RPBE": 0.03, "ωB97M-V": -1.39}, {"member": "PH₃(g) → PH₂* + H*", "r²SCAN+rVV10": -0.46, "HSE06-D3(BJ)": -0.61, "rev-vdW-DF2": -0.31, "RPBE": 0.15, "ωB97M-V": -0.45}], "agreement": {"margin": 0.03, "all methods but RPBE": {"on_each_member's_sign": {"agree": 3, "disagree": 0}, "on_each_pair's_order": {"agree": 3, "disagree": 0}}, "all methods": {"on_each_member's_sign": {"agree": 1, "disagree": 1, "too_close_to_tell": 1}, "on_each_pair's_order": {"agree": 2, "disagree": 1}}, "HSE06-D3(BJ) against r²SCAN+rVV10": {"on_each_member's_sign": {"agree": 3, "disagree": 0}, "on_each_pair's_order": {"agree": 3, "disagree": 0}, "mean_difference": -0.19, "mean_absolute_difference_as_percent_of_the_mean_size": 23.0, "mean_absolute_difference_in_changes_between_members_as_percent_of_their_mean_size": 9.2}, "rev-vdW-DF2 against r²SCAN+rVV10": {"on_each_member's_sign": {"agree": 3, "disagree": 0}, "on_each_pair's_order": {"agree": 3, "disagree": 0}, "mean_difference": 0.19, "mean_absolute_difference_as_percent_of_the_mean_size": 23.0, "mean_absolute_difference_in_changes_between_members_as_percent_of_their_mean_size": 13.8}, "ωB97M-V against r²SCAN+rVV10": {"on_each_member's_sign": {"agree": 3, "disagree": 0}, "on_each_pair's_order": {"agree": 3, "disagree": 0}, "mean_difference": -0.0233, "mean_absolute_difference_as_percent_of_the_mean_size": 3.6, "mean_absolute_difference_in_changes_between_members_as_percent_of_their_mean_size": 8.0}, "RPBE against r²SCAN+rVV10": {"on_each_member's_sign": {"agree": 1, "disagree": 1, "too_close_to_tell": 1}, "on_each_pair's_order": {"agree": 2, "disagree": 1}, "mean_difference": 0.867, "mean_absolute_difference_as_percent_of_the_mean_size": 104.8, "mean_absolute_difference_in_changes_between_members_as_percent_of_their_mean_size": 86.2}}}]}